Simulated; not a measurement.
{"formula": "Fe3Rh4Sn", "space_group": "P4/mmm", "property": "Bader charges", "method": {"name": "r²SCAN, with Bader's analysis of the density", "program": "our DFT code", "known_error": "In our tests on over 100 crystals, our DFT code's and VASP's mean charges of an element differed by 0.01 e in the median, and by about 0.3 e at most, in perchlorates, where our DFT code's match a calculation with all the electrons."}, "notes": ["A Bader charge is not an oxidation state: in a salt it's usually smaller, and in an alloy it also counts how the atoms share the space.", "Our own script averages the atoms' charges, and gives any maximum of the density on a bond between two like atoms of a non-metal or metalloid to those atoms.", "Electrons between the atoms, as in an electride, count as an atom's unless the density has a maximum there.", "The values leave out spin–orbit coupling.", "The remaining notes are on the crystal's structure and ground state.", "r²SCAN puts the magnetic metals Cr, Fe and Co too low in energy beside many of their compounds, so one that has been made can seem unstable, most of all where that element is among its competing phases.", "r²SCAN can give a metal moments that are too large, or that the real one lacks, and can choose the wrong order."], "structure": {"cell": {"a": 4.113, "c": 6.656}, "sites": [["Fe", "1a", 0, 0, 0], ["Fe", "1b", 0, 0, 0.5], ["Fe", "1c", 0.5, 0.5, 0], ["Rh", "4i", 0, 0.5, 0.2381], ["Sn", "1d", 0.5, 0.5, 0.5]], "relaxed_in": "r²SCAN", "starting_structure": "a calculated one from the Alexandria database"}, "values": {"mean_charges_e": {"Fe": 0.7, "Rh": -0.68, "Sn": 0.65}, "mean_basin_volumes_Å3": {"Fe": 10.4, "Rh": 16.6, "Sn": 14.8}}, "ground_state": {"method": "r²SCAN", "program": "our DFT code", "energy_above_hull_meV_per_atom": 34, "magnetic_order": "ferrimagnetic"}, "notes_on_the_results": {"notes": ["The remaining notes are on the crystal's structure and ground state.", "The crystal's relaxation began in space group Pmma with 16 atoms in the primitive cell, and ended within 0.03 Å of the higher symmetry of space group P4/mmm."]}, "run_times": {"this_property": ["Our DFT code, r²SCAN single point with Bader charges (16 atoms, 400 k-points, spin-polarised): 58 s on 16 vCPUs (AMD EPYC)."]}}